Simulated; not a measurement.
{"material": "amorphous Tm₀.₉Mg₀.₁O₁.₄₅ on 4H-SiC", "family": "amorphous insulators on GaN and silicon carbide", "design": {"channel": "4H-SiC", "host": "Tm", "guest": "Mg", "share": 0.1, "nitrogen": 0}, "what": "one periodic stack of partly crystallised Tm₀.₉Mg₀.₁O₁.₄₅ and 4H-SiC(0001), with two interfaces", "formula": "Mg4Tm34C120H24O67Si120", "method": "Quenched from the melt with the learned potential PET-MAD, and partly relaxed in r²SCAN (our DFT code) with the channel's inner planes held. The barriers use this stack's line-up, HSE06 edges for the channel, and dielectric-dependent PBE0 edges for the vibrating glass. The channel is two mirrored halves, whose backs are capped with hydrogen and face each other across a gap.", "check_against_measurements": {"summary": "Barriers for holes were compared with 18 photoemission values from three groups, mostly of simple oxides on GaN. A change of insulator within one group's values was 0.63 eV off, against 1.03 eV for predicting no change, but among the metal oxides alone it was hardly better than predicting no change. Barriers for electrons failed the same check (1.6 eV off, no better than no change), and oxynitrides, the interface's own dipole and the other properties are unchecked.", "properties": {"barrier for holes": {"bar": "missed, with an error in a change of 0.63 eV, where 0.5 was allowed and predicting no change gives 1.03", "least_change_taken_as_resolved": "0.65 eV"}}, "failed": {"barrier for electrons": "an error in a change of 1.63 eV, against a bar of 0.50 and 1.60 for predicting no change"}}, "known_limit": "Against 12 measured cases on GaN and SiC, ten of this method's conduction edges were within about 0.8 eV, as often high as low. MgO's was about 3 eV too low, and that of an oxide of Al and Ti 1.5 eV too high. So a change in the barrier for electrons between insulators was no better than predicting none. Where our DFT code holds a lanthanide's 4f shell in the core, it uses pslibrary's PAW files with an added f projector. That projector was set by agreement with VASP, so a repeat in VASP isn't wholly independent.", "caveats": ["The learned potential treated Tm as Lu. DFT has Tm with its 4f shell in the core, so the edges leave out any 4f levels.", "By our own rule, a cell is partly crystallised if its cations' strongest Bragg peak is over half a perfect crystal's. Glassy ones have 0.15 to 0.4 of it, and some lie between.", "The hybrid's gaps of these glasses can miss those of real films by about 2 eV either way. Silica's is 9.9 eV against a measured 8.9 (Afanas'ev and Stesmans, 2000), and MgO's barriers on GaN are 2.3 eV for holes and 0.1 for electrons, against a measured 1.2 and 2.8 (Supardan and colleagues, 2019)."], "quench_ps": 13.8, "partly_crystallised": true, "strongest_bragg_peak_of_the_cations": 0.588, "barriers_ev": {"electrons": 0.547, "holes": 2.07}, "r2scan_gap_at_one_k_point_ev": 0.835, "largest_force_left_ev_angstrom": 0.109, "structure_from_learned_potential": {"lattice_angstrom": [[9.228, 5.328, 0.0], [-9.228, 5.328, 0.0], [0.0, 0.0, 44.243]], "sites_fractional": [["Si", 0.0012, 0.5016, 0.6197], ["Si", 0.1658, 0.8333, 0.6207], ["Si", 0.9998, 0.9994, 0.6193], ["Si", 0.1629, 0.3355, 0.618], ["Si", 0.3353, 0.6688, 0.6197], ["Si", 0.3332, 0.1743, 0.6208], ["Si", 0.5005, 0.5022, 0.6201], ["Si", 0.6697, 0.8319, 0.6196], ["Si", 0.5024, 0.0044, 0.6197], ["Si", 0.6691, 0.3354, 0.6206], ["Si", 0.8305, 0.6647, 0.6201], ["Si", 0.8307, 0.1662, 0.6203], ["C", 0.1684, 0.6688, 0.6057], ["C", 0.3331, 0.0034, 0.6071], ["C", 0.1661, 0.1682, 0.6052], ["C", 0.3333, 0.5016, 0.6053], ["C", 0.5021, 0.8364, 0.606], ["C", 0.5017, 0.3354, 0.6061], ["C", 0.6668, 0.6659, 0.6049], ["C", 0.8338, 0.0012, 0.6055], ["C", 0.6667, 0.1683, 0.6056], ["C", 0.8339, 0.501, 0.6056], ["C", 0.9991, 0.8319, 0.6059], ["C", 0.9959, 0.3332, 0.605], ["Si", 0.1669, 0.6671, 0.5628], ["Si", 0.3332, 0.0007, 0.5632], ["Si", 0.1667, 0.1668, 0.5625], ["Si", 0.3335, 0.5005, 0.5626], ["Si", 0.5004, 0.834, 0.5628], ["Si", 0.5003, 0.3336, 0.563], ["Si", 0.6667, 0.6663, 0.5625], ["Si", 0.8334, 0.0004, 0.5627], ["Si", 0.6667, 0.167, 0.5627], ["Si", 0.8332, 0.5001, 0.5628], ["Si", 0.9996, 0.8327, 0.5628], ["Si", 0.9988, 0.3331, 0.5624], ["C", 0.1667, 0.5, 0.5484], ["C", 0.3333, 0.8333, 0.5484], ["C", 0.1667, 1.0, 0.5484], ["C", 0.3333, 0.3333, 0.5484], ["C", 0.5, 0.6667, 0.5484], ["C", 0.5, 0.1667, 0.5484], ["C", 0.6667, 0.5, 0.5484], ["C", 0.8333, 0.8333, 0.5484], ["C", 0.6667, 1.0, 0.5484], ["C", 0.8333, 0.3333, 0.5484], ["C", 0.0, 0.6667, 0.5484], ["C", 0.0, 0.1667, 0.5484], ["Si", 0.1667, 0.5, 0.5056], ["Si", 0.3333, 0.8333, 0.5056], ["Si", 0.1667, 1.0, 0.5056], ["Si", 0.3333, 0.3333, 0.5056], ["Si", 0.5, 0.6667, 0.5056], ["Si", 0.5, 0.1667, 0.5056], ["Si", 0.6667, 0.5, 0.5056], ["Si", 0.8333, 0.8333, 0.5056], ["Si", 0.6667, 1.0, 0.5056], ["Si", 0.8333, 0.3333, 0.5056], ["Si", 0.0, 0.6667, 0.5056], ["Si", 0.0, 0.1667, 0.5056], ["C", 0.1667, 0.6667, 0.4913], ["C", 0.3333, 0.0, 0.4913], ["C", 0.1667, 0.1667, 0.4913], ["C", 0.3333, 0.5, 0.4913], ["C", 0.5, 0.8333, 0.4913], ["C", 0.5, 0.3333, 0.4913], ["C", 0.6667, 0.6667, 0.4913], ["C", 0.8333, 0.0, 0.4913], ["C", 0.6667, 0.1667, 0.4913], ["C", 0.8333, 0.5, 0.4913], ["C", 0.0, 0.8333, 0.4913], ["C", 0.0, 0.3333, 0.4913], ["Si", 0.1667, 0.6667, 0.4487], ["Si", 0.3333, 0.0, 0.4487], ["Si", 0.1667, 0.1667, 0.4487], ["Si", 0.3333, 0.5, 0.4487], ["Si", 0.5, 0.8333, 0.4487], ["Si", 0.5, 0.3333, 0.4487], ["Si", 0.6667, 0.6667, 0.4487], ["Si", 0.8333, 0.0, 0.4487], ["Si", 0.6667, 0.1667, 0.4487], ["Si", 0.8333, 0.5, 0.4487], ["Si", 0.0, 0.8333, 0.4487], ["Si", 0.0, 0.3333, 0.4487], ["C", 1.0, 0.5, 0.4346], ["C", 0.1667, 0.8333, 0.4346], ["C", 0.0, 0.0, 0.4346], ["C", 0.1667, 0.3333, 0.4346], ["C", 0.3333, 0.6667, 0.4346], ["C", 0.3333, 0.1667, 0.4346], ["C", 0.5, 0.5, 0.4346], ["C", 0.6667, 0.8333, 0.4346], ["C", 0.5, 1.0, 0.4346], ["C", 0.6667, 0.3333, 0.4346], ["C", 0.8333, 0.6667, 0.4346], ["C", 0.8333, 0.1667, 0.4346], ["Si", 1.0, 0.5, 0.3918], ["Si", 0.1667, 0.8333, 0.3918], ["Si", 0.0, 0.0, 0.3918], ["Si", 0.1667, 0.3333, 0.3918], ["Si", 0.3333, 0.6667, 0.3918], ["Si", 0.3333, 0.1667, 0.3918], ["Si", 0.5, 0.5, 0.3918], ["Si", 0.6667, 0.8333, 0.3918], ["Si", 0.5, 1.0, 0.3918], ["Si", 0.6667, 0.3333, 0.3918], ["Si", 0.8333, 0.6667, 0.3918], ["Si", 0.8333, 0.1667, 0.3918], ["C", 0.1667, 0.6667, 0.3775], ["C", 0.3333, 0.0, 0.3775], ["C", 0.1667, 0.1667, 0.3775], ["C", 0.3333, 0.5, 0.3775], ["C", 0.5, 0.8333, 0.3775], ["C", 0.5, 0.3333, 0.3775], ["C", 0.6667, 0.6667, 0.3775], ["C", 0.8333, 0.0, 0.3775], ["C", 0.6667, 0.1667, 0.3775], ["C", 0.8333, 0.5, 0.3775], ["C", 0.0, 0.8333, 0.3775], ["C", 0.0, 0.3333, 0.3775], ["H", 0.1667, 0.6667, 0.3533], ["H", 0.3333, 0.0, 0.3533], ["H", 0.1667, 0.1667, 0.3533], ["H", 0.3333, 0.5, 0.3533], ["H", 0.5, 0.8333, 0.3533], ["H", 0.5, 0.3333, 0.3533], ["H", 0.6667, 0.6667, 0.3533], ["H", 0.8333, 0.0, 0.3533], ["H", 0.6667, 0.1667, 0.3533], ["H", 0.8333, 0.5, 0.3533], ["H", 0.0, 0.8333, 0.3533], ["H", 0.0, 0.3333, 0.3533], ["Si", 0.9944, 0.4966, 0.9979], ["Si", 0.1716, 0.8418, 0.9992], ["Si", 0.9981, 0.0008, 0.9984], ["Si", 0.1582, 0.3309, 0.999], ["Si", 0.3324, 0.6667, 0.0081], ["Si", 0.3344, 0.1746, 0.9999], ["Si", 0.5035, 0.5026, 0.0014], ["Si", 0.6692, 0.831, 0.999], ["Si", 0.4998, 0.0014, 0.0003], ["Si", 0.6637, 0.3375, 0.0014], ["Si", 0.8379, 0.6693, 0.0002], ["Si", 0.8278, 0.1659, 0.9995], ["C", 0.1645, 0.6678, 0.0126], ["C", 0.3357, 0.0057, 0.0141], ["C", 0.1641, 0.1679, 0.0135], ["C", 0.3308, 0.4981, 0.0138], ["C", 0.5016, 0.8338, 0.0142], ["C", 0.4981, 0.3361, 0.0158], ["C", 0.6695, 0.668, 0.0146], ["C", 0.8315, 1.0, 0.0136], ["C", 0.664, 0.1677, 0.0144], ["C", 0.8346, 0.502, 0.0146], ["C", 0.0033, 0.8372, 0.0139], ["C", 0.9959, 0.3331, 0.0138], ["Si", 0.1652, 0.6667, 0.0571], ["Si", 0.3337, 0.0018, 0.0568], ["Si", 0.1656, 0.1664, 0.0564], ["Si", 0.3326, 0.4987, 0.0576], ["Si", 0.5011, 0.834, 0.0576], ["Si", 0.4997, 0.3336, 0.0576], ["Si", 0.6679, 0.6671, 0.0571], ["Si", 0.8335, 0.0, 0.0564], ["Si", 0.6663, 0.1671, 0.0569], ["Si", 0.8337, 0.5002, 0.0569], ["Si", 0.0007, 0.8346, 0.0566], ["Si", 0.9987, 0.3327, 0.0565], ["C", 0.1667, 0.5, 0.071], ["C", 0.3333, 0.8333, 0.071], ["C", 0.1667, 1.0, 0.071], ["C", 0.3333, 0.3333, 0.071], ["C", 0.5, 0.6667, 0.071], ["C", 0.5, 0.1667, 0.071], ["C", 0.6667, 0.5, 0.071], ["C", 0.8333, 0.8333, 0.071], ["C", 0.6667, 1.0, 0.071], ["C", 0.8333, 0.3333, 0.071], ["C", 0.0, 0.6667, 0.071], ["C", 0.0, 0.1667, 0.071], ["Si", 0.1667, 0.5, 0.1138], ["Si", 0.3333, 0.8333, 0.1138], ["Si", 0.1667, 1.0, 0.1138], ["Si", 0.3333, 0.3333, 0.1138], ["Si", 0.5, 0.6667, 0.1138], ["Si", 0.5, 0.1667, 0.1138], ["Si", 0.6667, 0.5, 0.1138], ["Si", 0.8333, 0.8333, 0.1138], ["Si", 0.6667, 1.0, 0.1138], ["Si", 0.8333, 0.3333, 0.1138], ["Si", 0.0, 0.6667, 0.1138], ["Si", 0.0, 0.1667, 0.1138], ["C", 0.1667, 0.6667, 0.1281], ["C", 0.3333, 0.0, 0.1281], ["C", 0.1667, 0.1667, 0.1281], ["C", 0.3333, 0.5, 0.1281], ["C", 0.5, 0.8333, 0.1281], ["C", 0.5, 0.3333, 0.1281], ["C", 0.6667, 0.6667, 0.1281], ["C", 0.8333, 0.0, 0.1281], ["C", 0.6667, 0.1667, 0.1281], ["C", 0.8333, 0.5, 0.1281], ["C", 0.0, 0.8333, 0.1281], ["C", 0.0, 0.3333, 0.1281], ["Si", 0.1667, 0.6667, 0.1707], ["Si", 0.3333, 0.0, 0.1707], ["Si", 0.1667, 0.1667, 0.1707], ["Si", 0.3333, 0.5, 0.1707], ["Si", 0.5, 0.8333, 0.1707], ["Si", 0.5, 0.3333, 0.1707], ["Si", 0.6667, 0.6667, 0.1707], ["Si", 0.8333, 0.0, 0.1707], ["Si", 0.6667, 0.1667, 0.1707], ["Si", 0.8333, 0.5, 0.1707], ["Si", 0.0, 0.8333, 0.1707], ["Si", 0.0, 0.3333, 0.1707], ["C", 1.0, 0.5, 0.1848], ["C", 0.1667, 0.8333, 0.1848], ["C", 0.0, 0.0, 0.1848], ["C", 0.1667, 0.3333, 0.1848], ["C", 0.3333, 0.6667, 0.1848], ["C", 0.3333, 0.1667, 0.1848], ["C", 0.5, 0.5, 0.1848], ["C", 0.6667, 0.8333, 0.1848], ["C", 0.5, 1.0, 0.1848], ["C", 0.6667, 0.3333, 0.1848], ["C", 0.8333, 0.6667, 0.1848], ["C", 0.8333, 0.1667, 0.1848], ["Si", 1.0, 0.5, 0.2276], ["Si", 0.1667, 0.8333, 0.2276], ["Si", 0.0, 0.0, 0.2276], ["Si", 0.1667, 0.3333, 0.2276], ["Si", 0.3333, 0.6667, 0.2276], ["Si", 0.3333, 0.1667, 0.2276], ["Si", 0.5, 0.5, 0.2276], ["Si", 0.6667, 0.8333, 0.2276], ["Si", 0.5, 1.0, 0.2276], ["Si", 0.6667, 0.3333, 0.2276], ["Si", 0.8333, 0.6667, 0.2276], ["Si", 0.8333, 0.1667, 0.2276], ["C", 0.1667, 0.6667, 0.2419], ["C", 0.3333, 0.0, 0.2419], ["C", 0.1667, 0.1667, 0.2419], ["C", 0.3333, 0.5, 0.2419], ["C", 0.5, 0.8333, 0.2419], ["C", 0.5, 0.3333, 0.2419], ["C", 0.6667, 0.6667, 0.2419], ["C", 0.8333, 0.0, 0.2419], ["C", 0.6667, 0.1667, 0.2419], ["C", 0.8333, 0.5, 0.2419], ["C", 0.0, 0.8333, 0.2419], ["C", 0.0, 0.3333, 0.2419], ["H", 0.1667, 0.6667, 0.2661], ["H", 0.3333, 0.0, 0.2661], ["H", 0.1667, 0.1667, 0.2661], ["H", 0.3333, 0.5, 0.2661], ["H", 0.5, 0.8333, 0.2661], ["H", 0.5, 0.3333, 0.2661], ["H", 0.6667, 0.6667, 0.2661], ["H", 0.8333, 0.0, 0.2661], ["H", 0.6667, 0.1667, 0.2661], ["H", 0.8333, 0.5, 0.2661], ["H", 0.0, 0.8333, 0.2661], ["H", 0.0, 0.3333, 0.2661], ["O", 0.9901, 0.9978, 0.9614], ["O", 0.6976, 0.5539, 0.8469], ["Tm", 0.7581, 0.8713, 0.867], ["O", 0.7507, 0.8429, 0.8149], ["O", 0.5274, 0.7838, 0.8601], ["O", 0.1881, 0.0336, 0.91], ["Tm", 0.2786, 0.3184, 0.8128], ["O", 0.9323, 0.081, 0.7619], ["Tm", 0.5095, 0.8323, 0.9321], ["O", 0.8769, 0.3461, 0.717], ["O", 0.7512, 0.4752, 0.9038], ["O", 0.9174, 0.4429, 0.8422], ["O", 0.3311, 0.2689, 0.8556], ["Tm", 0.174, 0.6396, 0.6898], ["O", 0.4735, 0.4971, 0.7164], ["O", 0.0332, 0.4659, 0.7735], ["O", 0.5105, 0.0131, 0.658], ["Tm", 0.5257, 0.8476, 0.6823], ["O", 0.9555, 0.7133, 0.7819], ["O", 0.8243, 0.7808, 0.9032], ["O", 0.6993, 0.9781, 0.9047], ["O", 0.3956, 0.8986, 0.9034], ["O", 0.656, 0.3486, 0.9654], ["Tm", 0.3872, 0.5552, 0.7541], ["Tm", 0.9033, 0.0892, 0.9282], ["O", 0.181, 0.4944, 0.872], ["O", 0.0717, 0.2957, 0.8199], ["O", 0.3479, 0.6068, 0.9262], ["O", 0.2752, 0.7691, 0.8151], ["O", 0.4924, 0.7841, 0.7602], ["Tm", 0.1491, 0.0533, 0.8642], ["O", 0.1097, 0.2073, 0.7119], ["Tm", 0.9777, 0.2914, 0.8638], ["Tm", 0.3348, 0.3694, 0.9361], ["Tm", 0.9083, 0.6159, 0.8683], ["O", 0.3425, 0.1953, 0.9631], ["O", 0.7217, 0.4871, 0.7147], ["Tm", 0.5631, 0.0303, 0.8726], ["O", 0.9986, 0.9976, 0.6563], ["Mg", 0.6484, 0.6063, 0.689], ["Tm", 0.3095, 0.3632, 0.686], ["O", 0.5552, 0.1895, 0.8435], ["O", 0.2163, 0.5027, 0.7194], ["O", 0.0042, 0.6615, 0.7089], ["Tm", 0.9009, 0.5381, 0.7485], ["Tm", 0.1564, 0.0928, 0.7513], ["Tm", 0.9696, 0.8326, 0.6895], ["Tm", 0.0219, 0.8313, 0.9309], ["O", 0.1495, 0.3334, 0.6547], ["Tm", 0.7468, 0.6343, 0.8022], ["O", 0.0365, 0.8308, 0.8488], ["O", 0.0063, 0.5085, 0.6565], ["O", 0.6702, 0.8193, 0.6561], ["Mg", 0.8496, 0.5067, 0.68], ["O", 0.9891, 0.4915, 0.9615], ["O", 0.565, 0.1898, 0.9055], ["O", 0.1869, 0.8567, 0.9627], ["O", 0.6618, 0.8194, 0.9626], ["Tm", 0.0297, 0.3187, 0.7394], ["O", 0.6091, 0.036, 0.7891], ["O", 0.708, 0.4053, 0.7805], ["O", 0.3488, 0.8441, 0.7089], ["O", 0.1547, 0.3334, 0.9622], ["O", 0.8155, 0.1642, 0.9628], ["Tm", 0.7658, 0.3156, 0.9312], ["O", 0.4858, 0.482, 0.9005], ["Tm", 0.6802, 0.5956, 0.9298], ["O", 0.8266, 0.1608, 0.6578], ["O", 0.0501, 0.6754, 0.9065], ["Tm", 0.4911, 0.796, 0.8099], ["Tm", 0.3263, 0.0185, 0.686], ["O", 0.1643, 0.8345, 0.6581], ["Tm", 0.6921, 0.1997, 0.6924], ["O", 0.3313, 0.1888, 0.6582], ["Mg", 0.3895, 0.5897, 0.8795], ["Tm", 0.4556, 0.976, 0.7499], ["Tm", 0.1233, 0.5367, 0.9197], ["Tm", 0.1336, 0.5342, 0.8163], ["O", 0.5923, 0.5874, 0.7704], ["O", 0.4992, 0.1652, 0.7202], ["O", 0.6845, 0.3381, 0.6575], ["Tm", 0.146, 0.8661, 0.8041], ["O", 0.8225, 0.6559, 0.6577], ["O", 0.9485, 0.304, 0.9111], ["O", 0.3436, 0.5486, 0.8061], ["O", 0.3423, 0.6759, 0.657], ["O", 0.6537, 0.0034, 0.7175], ["Mg", 0.9943, 0.1589, 0.6746], ["Tm", 0.7239, 0.8934, 0.7466], ["O", 0.8481, 0.6778, 0.9636], ["O", 0.1544, 0.9793, 0.7136], ["Tm", 0.9165, 0.069, 0.809], ["O", 0.7756, 0.1105, 0.8432], ["O", 0.7764, 0.7953, 0.7132], ["Tm", 0.3723, 0.0447, 0.9318], ["O", 0.973, 0.0798, 0.8762], ["O", 0.3132, 0.3115, 0.7649], ["O", 0.4945, 0.9836, 0.9637], ["Tm", 0.5515, 0.3812, 0.7449], ["O", 0.4974, 0.5026, 0.6568], ["Tm", 0.5557, 0.3569, 0.8712], ["O", 0.5035, 0.5038, 0.9647], ["O", 0.1201, 0.0702, 0.8104], ["O", 0.2877, 0.0038, 0.7703], ["Tm", 0.711, 0.2441, 0.8111]]}, "structure_after_r2scan": {"lattice_angstrom": [[9.228, 5.328, 0.0], [-9.228, 5.328, 0.0], [0.0, 0.0, 44.243]], "sites_fractional": [["Si", 0.0016, 0.4994, 0.6188], ["Si", 0.1645, 0.8305, 0.6203], ["Si", 0.9991, 0.9977, 0.619], ["Si", 0.1626, 0.3331, 0.6177], ["Si", 0.3343, 0.6663, 0.619], ["Si", 0.3329, 0.171, 0.6206], ["Si", 0.4998, 0.5004, 0.6199], ["Si", 0.6708, 0.8313, 0.6186], ["Si", 0.502, 0.0021, 0.6194], ["Si", 0.6687, 0.3329, 0.6198], ["Si", 0.8291, 0.662, 0.6194], ["Si", 0.8301, 0.1646, 0.6198], ["C", 0.1681, 0.6672, 0.6052], ["C", 0.3325, 0.0009, 0.607], ["C", 0.1661, 0.1662, 0.6051], ["C", 0.3328, 0.4995, 0.6051], ["C", 0.5018, 0.8345, 0.6057], ["C", 0.5011, 0.3336, 0.606], ["C", 0.6659, 0.6638, 0.6046], ["C", 0.8343, 0.0005, 0.6049], ["C", 0.6658, 0.1661, 0.6052], ["C", 0.8339, 0.4992, 0.6051], ["C", 0.9981, 0.83, 0.6058], ["C", 0.9961, 0.3314, 0.6046], ["Si", 0.1669, 0.6669, 0.5626], ["Si", 0.3332, 0.0003, 0.5632], ["Si", 0.1667, 0.1664, 0.5626], ["Si", 0.3334, 0.5, 0.5625], ["Si", 0.5003, 0.8337, 0.5627], ["Si", 0.5002, 0.3333, 0.563], ["Si", 0.6665, 0.6658, 0.5624], ["Si", 0.8336, 0.0004, 0.5625], ["Si", 0.6666, 0.1665, 0.5626], ["Si", 0.8332, 0.4998, 0.5626], ["Si", 0.9994, 0.8323, 0.5628], ["Si", 0.9988, 0.3326, 0.5623], ["C", 0.1667, 0.5, 0.5484], ["C", 0.3333, 0.8333, 0.5484], ["C", 0.1667, 1.0, 0.5484], ["C", 0.3333, 0.3333, 0.5484], ["C", 0.5, 0.6667, 0.5484], ["C", 0.5, 0.1667, 0.5484], ["C", 0.6667, 0.5, 0.5484], ["C", 0.8333, 0.8333, 0.5484], ["C", 0.6667, 1.0, 0.5484], ["C", 0.8333, 0.3333, 0.5484], ["C", 0.0, 0.6667, 0.5484], ["C", 0.0, 0.1667, 0.5484], ["Si", 0.1667, 0.5, 0.5056], ["Si", 0.3333, 0.8333, 0.5056], ["Si", 0.1667, 1.0, 0.5056], ["Si", 0.3333, 0.3333, 0.5056], ["Si", 0.5, 0.6667, 0.5056], ["Si", 0.5, 0.1667, 0.5056], ["Si", 0.6667, 0.5, 0.5056], ["Si", 0.8333, 0.8333, 0.5056], ["Si", 0.6667, 1.0, 0.5056], ["Si", 0.8333, 0.3333, 0.5056], ["Si", 0.0, 0.6667, 0.5056], ["Si", 0.0, 0.1667, 0.5056], ["C", 0.1667, 0.6667, 0.4913], ["C", 0.3333, 0.0, 0.4913], ["C", 0.1667, 0.1667, 0.4913], ["C", 0.3333, 0.5, 0.4913], ["C", 0.5, 0.8333, 0.4913], ["C", 0.5, 0.3333, 0.4913], ["C", 0.6667, 0.6667, 0.4913], ["C", 0.8333, 0.0, 0.4913], ["C", 0.6667, 0.1667, 0.4913], ["C", 0.8333, 0.5, 0.4913], ["C", 0.0, 0.8333, 0.4913], ["C", 0.0, 0.3333, 0.4913], ["Si", 0.1667, 0.6667, 0.4487], ["Si", 0.3333, 0.0, 0.4487], ["Si", 0.1667, 0.1667, 0.4487], ["Si", 0.3333, 0.5, 0.4487], ["Si", 0.5, 0.8333, 0.4487], ["Si", 0.5, 0.3333, 0.4487], ["Si", 0.6667, 0.6667, 0.4487], ["Si", 0.8333, 0.0, 0.4487], ["Si", 0.6667, 0.1667, 0.4487], ["Si", 0.8333, 0.5, 0.4487], ["Si", 0.0, 0.8333, 0.4487], ["Si", 0.0, 0.3333, 0.4487], ["C", 1.0, 0.5, 0.4346], ["C", 0.1667, 0.8333, 0.4346], ["C", 0.0, 0.0, 0.4346], ["C", 0.1667, 0.3333, 0.4346], ["C", 0.3333, 0.6667, 0.4346], ["C", 0.3333, 0.1667, 0.4346], ["C", 0.5, 0.5, 0.4346], ["C", 0.6667, 0.8333, 0.4346], ["C", 0.5, 1.0, 0.4346], ["C", 0.6667, 0.3333, 0.4346], ["C", 0.8333, 0.6667, 0.4346], ["C", 0.8333, 0.1667, 0.4346], ["Si", 1.0, 0.5, 0.3918], ["Si", 0.1667, 0.8333, 0.3918], ["Si", 0.0, 0.0, 0.3918], ["Si", 0.1667, 0.3333, 0.3918], ["Si", 0.3333, 0.6667, 0.3918], ["Si", 0.3333, 0.1667, 0.3918], ["Si", 0.5, 0.5, 0.3918], ["Si", 0.6667, 0.8333, 0.3918], ["Si", 0.5, 1.0, 0.3918], ["Si", 0.6667, 0.3333, 0.3918], ["Si", 0.8333, 0.6667, 0.3918], ["Si", 0.8333, 0.1667, 0.3918], ["C", 0.1667, 0.6667, 0.3775], ["C", 0.3333, 0.0, 0.3775], ["C", 0.1667, 0.1667, 0.3775], ["C", 0.3333, 0.5, 0.3775], ["C", 0.5, 0.8333, 0.3775], ["C", 0.5, 0.3333, 0.3775], ["C", 0.6667, 0.6667, 0.3775], ["C", 0.8333, 0.0, 0.3775], ["C", 0.6667, 0.1667, 0.3775], ["C", 0.8333, 0.5, 0.3775], ["C", 0.0, 0.8333, 0.3775], ["C", 0.0, 0.3333, 0.3775], ["H", 0.1667, 0.6667, 0.3533], ["H", 0.3333, 0.0, 0.3533], ["H", 0.1667, 0.1667, 0.3533], ["H", 0.3333, 0.5, 0.3533], ["H", 0.5, 0.8333, 0.3533], ["H", 0.5, 0.3333, 0.3533], ["H", 0.6667, 0.6667, 0.3533], ["H", 0.8333, 0.0, 0.3533], ["H", 0.6667, 0.1667, 0.3533], ["H", 0.8333, 0.5, 0.3533], ["H", 0.0, 0.8333, 0.3533], ["H", 0.0, 0.3333, 0.3533], ["Si", 0.9931, 0.4941, 0.9982], ["Si", 0.171, 0.8383, 0.9992], ["Si", 0.9999, 0.9989, 0.9985], ["Si", 0.1579, 0.3303, 0.9991], ["Si", 0.332, 0.6654, 0.008], ["Si", 0.3345, 0.1722, 0.9994], ["Si", 0.5033, 0.5021, 0.0012], ["Si", 0.6728, 0.8333, 0.999], ["Si", 0.5004, 0.0009, 0.9999], ["Si", 0.6645, 0.3387, 0.0003], ["Si", 0.8372, 0.6678, 0.0003], ["Si", 0.829, 0.1646, 1.0], ["C", 0.1639, 0.6656, 0.013], ["C", 0.3355, 0.0037, 0.0138], ["C", 0.1653, 0.1673, 0.0133], ["C", 0.3311, 0.4975, 0.0139], ["C", 0.5019, 0.833, 0.0137], ["C", 0.4985, 0.3352, 0.0152], ["C", 0.6692, 0.6678, 0.0144], ["C", 0.8341, 0.0003, 0.014], ["C", 0.6645, 0.1684, 0.0139], ["C", 0.8338, 0.5008, 0.0146], ["C", 0.0033, 0.8351, 0.0139], ["C", 0.996, 0.3319, 0.0142], ["Si", 0.165, 0.6661, 0.0572], ["Si", 0.3337, 0.0016, 0.0565], ["Si", 0.1657, 0.1662, 0.0562], ["Si", 0.3326, 0.4986, 0.0576], ["Si", 0.5011, 0.8337, 0.0576], ["Si", 0.5, 0.3334, 0.0571], ["Si", 0.6679, 0.6669, 0.0568], ["Si", 0.8341, 0.9999, 0.0565], ["Si", 0.6661, 0.1675, 0.0566], ["Si", 0.8333, 0.4996, 0.0567], ["Si", 0.0008, 0.8343, 0.0565], ["Si", 0.9985, 0.3323, 0.0566], ["C", 0.1667, 0.5, 0.071], ["C", 0.3333, 0.8333, 0.071], ["C", 0.1667, 1.0, 0.071], ["C", 0.3333, 0.3333, 0.071], ["C", 0.5, 0.6667, 0.071], ["C", 0.5, 0.1667, 0.071], ["C", 0.6667, 0.5, 0.071], ["C", 0.8333, 0.8333, 0.071], ["C", 0.6667, 1.0, 0.071], ["C", 0.8333, 0.3333, 0.071], ["C", 0.0, 0.6667, 0.071], ["C", 0.0, 0.1667, 0.071], ["Si", 0.1667, 0.5, 0.1138], ["Si", 0.3333, 0.8333, 0.1138], ["Si", 0.1667, 1.0, 0.1138], ["Si", 0.3333, 0.3333, 0.1138], ["Si", 0.5, 0.6667, 0.1138], ["Si", 0.5, 0.1667, 0.1138], ["Si", 0.6667, 0.5, 0.1138], ["Si", 0.8333, 0.8333, 0.1138], ["Si", 0.6667, 1.0, 0.1138], ["Si", 0.8333, 0.3333, 0.1138], ["Si", 0.0, 0.6667, 0.1138], ["Si", 0.0, 0.1667, 0.1138], ["C", 0.1667, 0.6667, 0.1281], ["C", 0.3333, 0.0, 0.1281], ["C", 0.1667, 0.1667, 0.1281], ["C", 0.3333, 0.5, 0.1281], ["C", 0.5, 0.8333, 0.1281], ["C", 0.5, 0.3333, 0.1281], ["C", 0.6667, 0.6667, 0.1281], ["C", 0.8333, 0.0, 0.1281], ["C", 0.6667, 0.1667, 0.1281], ["C", 0.8333, 0.5, 0.1281], ["C", 0.0, 0.8333, 0.1281], ["C", 0.0, 0.3333, 0.1281], ["Si", 0.1667, 0.6667, 0.1707], ["Si", 0.3333, 0.0, 0.1707], ["Si", 0.1667, 0.1667, 0.1707], ["Si", 0.3333, 0.5, 0.1707], ["Si", 0.5, 0.8333, 0.1707], ["Si", 0.5, 0.3333, 0.1707], ["Si", 0.6667, 0.6667, 0.1707], ["Si", 0.8333, 0.0, 0.1707], ["Si", 0.6667, 0.1667, 0.1707], ["Si", 0.8333, 0.5, 0.1707], ["Si", 0.0, 0.8333, 0.1707], ["Si", 0.0, 0.3333, 0.1707], ["C", 1.0, 0.5, 0.1848], ["C", 0.1667, 0.8333, 0.1848], ["C", 0.0, 0.0, 0.1848], ["C", 0.1667, 0.3333, 0.1848], ["C", 0.3333, 0.6667, 0.1848], ["C", 0.3333, 0.1667, 0.1848], ["C", 0.5, 0.5, 0.1848], ["C", 0.6667, 0.8333, 0.1848], ["C", 0.5, 1.0, 0.1848], ["C", 0.6667, 0.3333, 0.1848], ["C", 0.8333, 0.6667, 0.1848], ["C", 0.8333, 0.1667, 0.1848], ["Si", 1.0, 0.5, 0.2276], ["Si", 0.1667, 0.8333, 0.2276], ["Si", 0.0, 0.0, 0.2276], ["Si", 0.1667, 0.3333, 0.2276], ["Si", 0.3333, 0.6667, 0.2276], ["Si", 0.3333, 0.1667, 0.2276], ["Si", 0.5, 0.5, 0.2276], ["Si", 0.6667, 0.8333, 0.2276], ["Si", 0.5, 1.0, 0.2276], ["Si", 0.6667, 0.3333, 0.2276], ["Si", 0.8333, 0.6667, 0.2276], ["Si", 0.8333, 0.1667, 0.2276], ["C", 0.1667, 0.6667, 0.2419], ["C", 0.3333, 0.0, 0.2419], ["C", 0.1667, 0.1667, 0.2419], ["C", 0.3333, 0.5, 0.2419], ["C", 0.5, 0.8333, 0.2419], ["C", 0.5, 0.3333, 0.2419], ["C", 0.6667, 0.6667, 0.2419], ["C", 0.8333, 0.0, 0.2419], ["C", 0.6667, 0.1667, 0.2419], ["C", 0.8333, 0.5, 0.2419], ["C", 0.0, 0.8333, 0.2419], ["C", 0.0, 0.3333, 0.2419], ["H", 0.1667, 0.6667, 0.2661], ["H", 0.3333, 0.0, 0.2661], ["H", 0.1667, 0.1667, 0.2661], ["H", 0.3333, 0.5, 0.2661], ["H", 0.5, 0.8333, 0.2661], ["H", 0.5, 0.3333, 0.2661], ["H", 0.6667, 0.6667, 0.2661], ["H", 0.8333, 0.0, 0.2661], ["H", 0.6667, 0.1667, 0.2661], ["H", 0.8333, 0.5, 0.2661], ["H", 0.0, 0.8333, 0.2661], ["H", 0.0, 0.3333, 0.2661], ["O", 0.995, 0.9909, 0.9615], ["O", 0.6928, 0.5179, 0.8452], ["Tm", 0.7527, 0.8517, 0.8679], ["O", 0.7427, 0.8172, 0.8165], ["O", 0.5205, 0.7595, 0.8608], ["O", 0.1781, 0.007, 0.909], ["Tm", 0.267, 0.2901, 0.8123], ["O", 0.9399, 0.0647, 0.7602], ["Tm", 0.5031, 0.8161, 0.9338], ["O", 0.8912, 0.3323, 0.7164], ["O", 0.7469, 0.4445, 0.9025], ["O", 0.9137, 0.4181, 0.8411], ["O", 0.3215, 0.2368, 0.8546], ["Tm", 0.1727, 0.6268, 0.6899], ["O", 0.4777, 0.4779, 0.7171], ["O", 0.0489, 0.4608, 0.7723], ["O", 0.509, 0.0075, 0.6577], ["Tm", 0.5277, 0.8401, 0.681], ["O", 0.9587, 0.6963, 0.7804], ["O", 0.8162, 0.7482, 0.9024], ["O", 0.6875, 0.9563, 0.905], ["O", 0.3872, 0.8769, 0.9045], ["O", 0.6597, 0.3551, 0.9639], ["Tm", 0.387, 0.5379, 0.7535], ["Tm", 0.8888, 0.0629, 0.9299], ["O", 0.1759, 0.4682, 0.8727], ["O", 0.0607, 0.272, 0.8192], ["O", 0.3442, 0.5893, 0.9262], ["O", 0.2818, 0.7511, 0.8143], ["O", 0.4965, 0.7703, 0.761], ["Tm", 0.1362, 0.0259, 0.8636], ["O", 0.1112, 0.1909, 0.7106], ["Tm", 0.9722, 0.2658, 0.8646], ["Tm", 0.33, 0.3609, 0.9365], ["Tm", 0.9019, 0.5907, 0.8683], ["O", 0.3413, 0.1876, 0.9624], ["O", 0.7173, 0.4518, 0.7139], ["Tm", 0.5518, 0.0035, 0.8722], ["O", 0.9972, 0.9947, 0.6559], ["Mg", 0.6466, 0.5861, 0.6897], ["Tm", 0.3084, 0.3539, 0.6857], ["O", 0.5486, 0.1617, 0.8413], ["O", 0.2236, 0.4859, 0.7173], ["O", 0.9979, 0.6488, 0.7076], ["Tm", 0.9042, 0.5187, 0.7472], ["Tm", 0.1527, 0.0715, 0.7516], ["Tm", 0.9656, 0.8264, 0.6885], ["Tm", 0.0158, 0.81, 0.9309], ["O", 0.1497, 0.3292, 0.6544], ["Tm", 0.7495, 0.6133, 0.8019], ["O", 0.0298, 0.8032, 0.8472], ["O", 0.0083, 0.505, 0.6556], ["O", 0.6765, 0.8232, 0.6549], ["Mg", 0.8514, 0.5025, 0.678], ["O", 0.985, 0.4849, 0.9618], ["O", 0.5544, 0.1664, 0.9043], ["O", 0.1857, 0.8465, 0.9626], ["O", 0.6758, 0.8339, 0.9624], ["Tm", 0.0383, 0.3013, 0.74], ["O", 0.674, 0.0435, 0.7845], ["O", 0.7158, 0.3895, 0.7796], ["O", 0.3492, 0.8318, 0.7095], ["O", 0.1536, 0.3354, 0.9623], ["O", 0.8149, 0.1566, 0.9633], ["Tm", 0.7519, 0.2843, 0.9313], ["O", 0.4814, 0.4584, 0.9002], ["Tm", 0.6779, 0.5595, 0.9303], ["O", 0.8245, 0.1593, 0.6571], ["O", 0.0442, 0.6538, 0.9064], ["Tm", 0.4899, 0.7547, 0.811], ["Tm", 0.3247, 0.0075, 0.6857], ["O", 0.1611, 0.8284, 0.6578], ["Tm", 0.6935, 0.2015, 0.6927], ["O", 0.3308, 0.1808, 0.6581], ["Mg", 0.3842, 0.5698, 0.881], ["Tm", 0.4606, 0.962, 0.7496], ["Tm", 0.1151, 0.5139, 0.9212], ["Tm", 0.1319, 0.5148, 0.8166], ["O", 0.5801, 0.5534, 0.7733], ["O", 0.4945, 0.1482, 0.7206], ["O", 0.6843, 0.3343, 0.6566], ["Tm", 0.1471, 0.846, 0.8035], ["O", 0.8197, 0.6497, 0.6571], ["O", 0.9401, 0.2829, 0.9117], ["O", 0.339, 0.5242, 0.8066], ["O", 0.3398, 0.6726, 0.6563], ["O", 0.6526, 0.9981, 0.7161], ["Mg", 0.9909, 0.1563, 0.6743], ["Tm", 0.7246, 0.8948, 0.7455], ["O", 0.8445, 0.6725, 0.9637], ["O", 0.1511, 0.9602, 0.7138], ["Tm", 0.8947, 0.0466, 0.8069], ["O", 0.7663, 0.0849, 0.8448], ["O", 0.7665, 0.7784, 0.7128], ["Tm", 0.3627, 0.0279, 0.9317], ["O", 0.9649, 0.0567, 0.8783], ["O", 0.3016, 0.2939, 0.764], ["O", 0.4978, 0.9844, 0.9632], ["Tm", 0.5481, 0.3581, 0.7458], ["O", 0.4954, 0.5004, 0.6568], ["Tm", 0.5459, 0.3272, 0.8704], ["O", 0.5012, 0.5026, 0.9643], ["O", 0.1074, 0.045, 0.809], ["O", 0.2968, 0.9931, 0.7713], ["Tm", 0.7216, 0.2354, 0.8118]]}, "definitions": "The barrier for holes is the channel's valence edge less the insulator's, and that for electrons is the insulator's conduction edge less the channel's. By our own rule, the glass's valence edge passes over one filled level for every 20 anions, which in oxides usually puts it 0.2 to 0.7 eV under the highest, and with nitrogen can put it further. Its conduction edge passes over up to as many empty levels that are spread over fewer than ten atoms.", "run_times": ["r²SCAN and HSE06 on the channel's crystal in our DFT code (8 atoms): 8 s on 16 vCPUs (Intel Xeon).", "melt, quench and vibrations of the glass with PET-MAD, 6 runs (98 atoms): 1,657 to 2,097 s each on 4 vCPUs (AMD EPYC).", "r²SCAN relaxation of the glass in our DFT code, 6 runs (98 atoms): 132 to 425 s each on 16 vCPUs (AMD EPYC, Intel Xeon).", "levels of the glass in our DFT code, once with HSE06 and twice with dielectric-dependent PBE0, 6 runs (98 atoms): 225 to 449 s each on 16 vCPUs (AMD EPYC, Intel Xeon).", "melt and quench of the insulator on the channel with PET-MAD, 10 runs (273 atoms): 746 to 1,688 s each on 16 vCPUs (AMD EPYC, Intel Xeon).", "r²SCAN relaxation of the stack in our DFT code, 10 runs (369 atoms): 211 to 372 s each on 16 vCPUs (AMD EPYC, Intel Xeon)."]}